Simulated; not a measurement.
{"formula": "La4SiSe2S", "space_group": "P2/m", "property": "Bader charges", "method": {"name": "r²SCAN+rVV10, with Bader's analysis of the density", "program": "our DFT code", "known_error": "In our tests on over 100 crystals, our DFT code's and VASP's mean charges of an element differed by 0.01 e in the median, and by about 0.3 e at most, in perchlorates, where our DFT code's match a calculation with all the electrons."}, "notes": ["A Bader charge is not an oxidation state: in a salt it's usually smaller, and in an alloy it also counts how the atoms share the space.", "Our own script averages the atoms' charges, and gives any maximum of the density on a bond between two like atoms of a non-metal or metalloid to those atoms.", "Electrons between the atoms, as in an electride, count as an atom's unless the density has a maximum there."], "values": {"mean_charges_e": {"La": 1.58, "Si": -1.93, "Se": -1.43, "S": -1.52}, "mean_basin_volumes_Å3": {"La": 23.4, "Si": 34.7, "Se": 33.5, "S": 29.6}}, "structure": {"cell": {"a": 7.403, "b": 4.294, "c": 7.492, "beta": 109.34}, "sites": [["La", "2m", 0.2522, 0, 0.7627], ["La", "2n", 0.2457, 0.5, 0.239], ["Si", "1a", 0, 0, 0], ["Se", "1f", 0, 0.5, 0.5], ["Se", "1g", 0.5, 0, 0.5], ["S", "1e", 0.5, 0.5, 0]], "relaxed_in": "r²SCAN+rVV10", "starting_structure": "a calculated one from the Alexandria database"}, "ground_state": {"method": "r²SCAN+rVV10", "program": "our DFT code", "energy_above_hull_meV_per_atom": 10, "magnetic_order": "none"}, "run_times": {"this_property": ["Our DFT code, r²SCAN+rVV10 single point with Bader charges (8 atoms, 384 k-points): 14 s on 16 vCPUs (AMD EPYC)."]}}